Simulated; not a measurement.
{"material": "amorphous SiO₂/largely crystalline HfO₂ with an oxide layer of Mg, at 3.6×10¹⁴ cations/cm²", "family": "thinner and thicker dipole layers between amorphous silica and largely crystalline hafnia", "design": {"dopant": "Mg", "codopant": null, "share": 50, "cations": 4}, "added_cations_1e14_per_cm2": {"Mg": 3.63}, "method": "Learned potentials made this structure. NEP89 quenched the two films, and PET-MAD relaxed them, and then, with every mass set to 25 u, melted the middle of the stack at 5000 K, held it at 3200 K for 4.5 ps, cooled it to 1400 K in 9 ps and then to 100 K, and relaxed it. r²SCAN at 500 eV (PAW, Γ point, dipole correction) then relaxed it for up to 12 steps, towards 0.12 eV/Å. Atoms tagged 0 stayed where the potentials put them, and those tagged 2 moved as one body. The undoped stacks' and crystalline oxides' values were calculated beforehand in the DFT code, with the same PAW files. A threshold shift is the vacuum step of a blank, which is the same stack with a layer of HfO₂, less this stack's. The blank's layer has as many cations as this one. What HSE06 adds to the blank is taken from a blank with eight. No cell was tested for whether bonds still join the silica to the hafnia.", "check_against_measurements": "At this dose the method failed its check. With La, Al and Y, mean shifts from the blank were 0.165 V off, where predicting no shift gives 0.166, though the three came out in the measured order. From the stack with no layer, which wasn't the check's zero, they were 0.05 V off. The measured values were interpolated or scaled from other doses, and the other elements and quantities are unchecked at this one. Measured with Mg alone, in other stacks: −0.2 V (Ritzenthaler et al., ICICDT 2015) and −0.5 V (Sato et al., VLSI Symposium 2008), both at unknown doses.", "limits": "There is no silicon channel, gate metal or fixed charge, and the layer was put at the interface by hand. The potentials have no explicit long-range electrostatics. PET-MAD's energies favour large dipoles more than r²SCAN's do, so it probably exaggerates differences between layers. The slab's free faces can set its gap. The melt's height is fixed by an assumed volume for each oxide, which the added thickness mostly repeats.", "note": "This is one small glass. Its step scatters from glass to glass by 0.6 to 1.2 V, depending on the layer, so only the mean of many is a prediction. A state's shares are as the DFT code divides it among the atoms, and another division would give other shares.", "zero_of_the_shifts": "The blank only adds HfO₂ to HfO₂, which should shift nothing, yet its vacuum step lies 0.21 ± 0.05 V from that of the stack with no layer, for an unknown cause. So the zero of these shifts is unsure by about that much, and those from the blank were mostly more negative than the measured ones.", "threshold_shift_of_all_cells_V": {"mean": -0.235, "standard_error": 0.078, "cells": 127, "mean_from_the_stack_with_no_layer": -0.021}, "r2SCAN": {"vacuum_step_hafnia_less_silica_eV": -1.324, "slab_gap_eV": 4.498, "highest_filled_state_shares": {"O": 0.95, "Si": 0.0, "Hf": 0.04, "Mg": 0.0}, "lowest_empty_state_shares": {"O": 0.4, "Si": 0.0, "Hf": 0.6, "Mg": 0.0}, "threshold_shift_V": -0.558, "largest_force_left_eV_per_angstrom": 0.077, "dopants": {"Mg": {"effective_coordination_number": 3.93, "oxygen_bond_angstrom": 2.027, "share_of_its_oxygens_on_Si": 0.65, "share_of_its_oxygens_on_Hf": 0.65}}, "Si_O_Si_bridges": 39, "oxygens_on_one_Si": 18, "O_O_bonds": 0}, "structure_from_the_learned_potentials": {"cell_angstrom": [10.5, 10.5, 27.0], "elements": "O O Si O O O O Si O O O Si O O O Si O Si Si O O O O O O O Si O Si Si O O O Si O O Si O Si O Si O O O O Si O O Si O Si O O O O Si O O Si O O Si Si O O Si Si O Si Si O O O Hf O Hf O Hf Hf Hf Hf Hf O O O O O Hf O O O O O O O Hf O Hf O Hf O Hf O O Hf O Hf O Hf O O O Hf O O O O Hf O O O O O Hf O Hf Hf O O O Hf O Hf O O O O Hf O Hf O O O O Mg O Mg O O Mg Mg O", "tags": "01110110011110011111010011011001010100000110011000001100011110110000110111122212122222121112121122212221112212111122212212121121121111112222212111111111", "positions_angstrom": [[8.967, 6.445, 8.202], [8.176, 2.008, 12.596], [2.168, 2.952, 11.597], [4.866, 6.853, 9.71], [9.405, 0.626, 8.088], [8.154, 5.266, 12.271], [9.304, 4.699, 10.29], [9.169, 3.607, 6.333], [5.308, 5.463, 5.374], [7.312, 4.351, 18.238], [8.014, 7.787, 13.012], [7.513, 6.79, 11.907], [5.292, 8.644, 11.477], [7.286, 8.563, 7.966], [1.901, 3.538, 7.615], [1.546, 9.601, 10.756], [8.362, 0.211, 10.568], [2.017, 4.351, 9.005], [9.571, 10.397, 9.509], [2.802, 9.602, 9.75], [4.008, 9.13, 7.455], [3.608, 4.706, 9.17], [6.119, 5.39, 7.807], [0.86, 5.498, 8.875], [4.622, 0.589, 11.821], [6.857, 10.238, 12.82], [3.455, 10.267, 8.45], [10.086, 3.558, 12.479], [5.314, 9.81, 12.573], [6.698, 5.622, 6.255], [3.082, 10.198, 5.293], [0.475, 0.227, 10.25], [2.336, 0.606, 7.626], [8.146, 0.436, 12.169], [7.866, 4.524, 5.908], [1.501, 1.759, 12.536], [9.377, 0.523, 6.461], [7.292, 7.122, 5.899], [1.704, 3.716, 6.012], [3.676, 7.601, 5.159], [1.979, 0.696, 6.031], [2.062, 9.65, 12.302], [5.963, 6.246, 11.97], [3.804, 6.419, 7.339], [4.608, 0.813, 8.973], [2.41, 3.71, 14.262], [6.096, 2.457, 10.548], [8.884, 2.026, 6.009], [8.414, 7.812, 8.876], [9.402, 3.874, 7.918], [4.685, 5.792, 8.53], [0.396, 0.261, 5.884], [1.405, 3.593, 10.323], [2.503, 4.134, 12.704], [2.661, 4.949, 5.449], [9.754, 5.168, 8.823], [0.123, 4.007, 5.651], [0.259, 6.068, 12.283], [7.451, 3.308, 16.979], [3.374, 6.892, 12.049], [7.85, 7.306, 10.362], [7.172, 8.71, 6.332], [9.732, 4.96, 11.858], [3.454, 2.413, 10.815], [8.358, 9.813, 5.963], [4.127, 9.036, 5.838], [3.829, 6.07, 5.756], [2.122, 2.226, 5.456], [4.771, 7.127, 11.304], [4.792, 1.573, 10.465], [5.762, 9.239, 5.666], [9.602, 8.844, 9.089], [4.436, 1.551, 17.291], [9.273, 5.796, 17.638], [0.884, 8.132, 10.812], [3.966, 9.412, 20.306], [0.464, 5.53, 21.786], [2.213, 1.575, 21.41], [0.878, 8.494, 16.224], [7.461, 4.168, 20.316], [2.425, 6.017, 17.593], [2.214, 6.827, 21.414], [9.204, 5.578, 19.834], [7.466, 7.975, 21.841], [9.202, 0.327, 19.823], [0.464, 7.973, 21.837], [2.248, 2.486, 16.918], [0.463, 4.164, 20.312], [0.487, 4.484, 18.039], [9.75, 1.514, 15.572], [7.496, 1.712, 17.357], [5.716, 8.297, 20.025], [6.107, 3.726, 16.157], [2.212, 5.577, 19.831], [0.244, 1.578, 18.015], [1.56, 7.535, 12.548], [7.461, 2.722, 21.839], [7.463, 9.414, 20.306], [9.21, 3.051, 20.022], [9.27, 0.312, 17.46], [9.213, 8.297, 20.022], [0.462, 9.412, 20.308], [7.458, 0.28, 21.78], [5.794, 7.0, 16.095], [2.297, 0.592, 17.698], [2.063, 10.147, 15.979], [9.209, 1.577, 21.408], [5.712, 3.051, 20.025], [0.312, 2.99, 16.644], [5.715, 5.579, 19.833], [7.476, 6.905, 18.123], [4.398, 9.577, 13.88], [10.133, 1.919, 13.556], [3.462, 2.446, 14.469], [3.965, 0.278, 21.779], [2.215, 3.048, 20.02], [0.464, 2.721, 21.832], [7.464, 8.135, 16.541], [5.711, 0.328, 19.821], [3.964, 7.972, 21.837], [3.94, 9.775, 18.192], [2.214, 8.298, 20.022], [5.965, 9.558, 16.144], [5.715, 6.826, 21.419], [7.598, 9.637, 18.14], [5.647, 5.901, 17.766], [5.711, 1.573, 21.409], [8.897, 6.806, 15.997], [4.033, 6.93, 18.218], [0.455, 0.28, 21.779], [4.123, 3.201, 16.317], [0.488, 9.634, 18.04], [5.738, 0.172, 17.725], [4.004, 4.441, 17.964], [8.89, 3.946, 16.473], [9.184, 9.37, 15.984], [7.46, 5.531, 21.796], [9.212, 6.828, 21.418], [3.96, 2.72, 21.839], [3.964, 4.164, 20.313], [2.21, 0.325, 19.826], [0.884, 3.3, 14.679], [3.963, 5.53, 21.788], [2.61, 7.463, 16.14], [3.012, 0.536, 13.385], [0.545, 6.931, 17.6], [4.338, 8.469, 15.636], [0.605, 8.155, 14.251], [2.869, 4.732, 15.477], [9.282, 8.773, 13.984], [7.386, 3.444, 11.49], [9.497, 10.484, 13.002]]}, "structure_after_r2SCAN": {"cell_angstrom": [10.5, 10.5, 27.0], "elements": "O O Si O O O O Si O O O Si O O O Si O Si Si O O O O O O O Si O Si Si O O O Si O O Si O Si O Si O O O O Si O O Si O Si O O O O Si O O Si O O Si Si O O Si Si O Si Si O O O Hf O Hf O Hf Hf Hf Hf Hf O O O O O Hf O O O O O O O Hf O Hf O Hf O Hf O O Hf O Hf O Hf O O O Hf O O O O Hf O O O O O Hf O Hf Hf O O O Hf O Hf O O O O Hf O Hf O O O O Mg O Mg O O Mg Mg O", "tags": "01110110011110011111010011011001010100000110011000001100011110110000110111122212122222121112121122212221112212111122212212121121121111112222212111111111", "positions_angstrom": [[8.967, 6.445, 8.202], [8.439, 2.032, 12.392], [2.36, 2.941, 11.489], [5.051, 6.838, 9.666], [9.405, 0.626, 8.088], [8.324, 5.324, 12.301], [9.305, 4.58, 10.281], [9.169, 3.607, 6.333], [5.308, 5.463, 5.374], [7.868, 4.109, 17.871], [8.169, 7.81, 13.141], [7.689, 6.835, 11.982], [5.535, 8.714, 11.306], [7.286, 8.563, 7.966], [1.901, 3.538, 7.615], [1.59, 9.655, 10.743], [8.398, 0.115, 10.482], [2.019, 4.355, 8.991], [9.628, 10.346, 9.454], [2.853, 9.604, 9.758], [4.008, 9.13, 7.455], [3.586, 4.769, 9.194], [6.119, 5.39, 7.807], [0.86, 5.498, 8.875], [4.765, 0.613, 11.731], [7.019, 10.324, 12.771], [3.455, 10.267, 8.45], [10.262, 3.648, 12.586], [5.506, 9.855, 12.436], [6.698, 5.622, 6.255], [3.082, 10.198, 5.293], [0.511, 0.25, 10.2], [2.336, 0.606, 7.626], [8.303, 0.452, 12.062], [7.866, 4.524, 5.908], [1.692, 1.726, 12.373], [9.377, 0.523, 6.461], [7.292, 7.122, 5.899], [1.704, 3.716, 6.012], [3.676, 7.601, 5.159], [1.979, 0.696, 6.031], [2.143, 9.622, 12.27], [6.136, 6.34, 12.019], [3.804, 6.419, 7.339], [4.608, 0.813, 8.973], [2.778, 3.649, 14.081], [6.281, 2.425, 10.411], [8.884, 2.026, 6.009], [8.414, 7.812, 8.876], [9.402, 3.874, 7.918], [4.685, 5.792, 8.53], [0.396, 0.261, 5.884], [1.463, 3.529, 10.281], [2.714, 4.158, 12.557], [2.661, 4.949, 5.449], [9.754, 5.168, 8.823], [0.123, 4.007, 5.651], [0.447, 6.038, 11.957], [7.979, 3.061, 16.615], [3.617, 6.915, 11.94], [7.999, 7.358, 10.428], [7.172, 8.71, 6.332], [9.848, 4.948, 11.823], [3.665, 2.522, 10.705], [8.358, 9.813, 5.963], [4.127, 9.036, 5.838], [3.829, 6.07, 5.756], [2.122, 2.226, 5.456], [5.011, 7.193, 11.231], [4.939, 1.589, 10.395], [5.762, 9.239, 5.666], [9.654, 8.81, 8.984], [4.988, 1.183, 16.616], [9.798, 5.545, 17.264], [0.922, 8.192, 10.712], [4.524, 9.174, 19.922], [1.022, 5.293, 21.401], [2.771, 1.338, 21.025], [1.347, 8.259, 15.915], [8.019, 3.93, 19.932], [2.967, 5.793, 17.213], [2.772, 6.59, 21.03], [9.762, 5.34, 19.45], [8.024, 7.738, 21.456], [9.759, 0.09, 19.438], [1.021, 7.736, 21.452], [2.806, 2.264, 16.697], [1.021, 3.927, 19.927], [1.012, 4.258, 17.729], [10.201, 1.292, 15.365], [7.995, 1.474, 17.02], [6.274, 8.06, 19.641], [6.63, 3.506, 15.816], [2.77, 5.339, 19.446], [0.806, 1.281, 17.746], [1.771, 7.439, 12.298], [8.019, 2.485, 21.454], [8.021, 9.176, 19.922], [9.768, 2.814, 19.638], [9.775, 0.072, 17.144], [9.77, 8.06, 19.638], [1.02, 9.175, 19.923], [8.016, 0.043, 21.396], [6.336, 6.666, 15.661], [2.83, 0.33, 17.311], [2.403, 10.073, 15.509], [9.767, 1.339, 21.024], [6.27, 2.813, 19.64], [0.841, 2.727, 16.449], [6.273, 5.342, 19.448], [8.009, 6.664, 17.701], [4.641, 9.464, 13.73], [10.397, 1.887, 13.394], [3.836, 2.392, 14.165], [4.523, 0.04, 21.395], [2.773, 2.81, 19.635], [1.022, 2.483, 21.447], [7.992, 7.825, 16.069], [6.268, 0.09, 19.436], [4.522, 7.735, 21.452], [4.466, 9.546, 17.805], [2.772, 8.06, 19.638], [6.493, 9.248, 15.764], [6.273, 6.589, 21.034], [8.12, 9.382, 17.764], [6.208, 5.619, 17.365], [6.269, 1.336, 21.025], [9.466, 6.514, 15.614], [4.611, 6.681, 17.772], [1.013, 0.042, 21.394], [4.638, 2.961, 15.982], [1.064, 9.375, 17.686], [6.281, -0.104, 17.311], [4.578, 4.171, 17.64], [9.425, 3.687, 16.125], [9.701, 9.14, 15.686], [8.018, 5.293, 21.412], [9.77, 6.59, 21.034], [4.518, 2.482, 21.454], [4.522, 3.927, 19.928], [2.768, 0.088, 19.442], [1.304, 3.149, 14.527], [4.521, 5.292, 21.404], [3.106, 7.328, 15.796], [3.114, 0.296, 13.563], [1.073, 6.677, 17.243], [4.891, 8.13, 15.263], [0.909, 7.927, 14.004], [3.29, 4.611, 15.32], [9.698, 8.77, 13.707], [7.632, 3.43, 11.236], [9.688, 10.484, 12.821]]}, "run_times": ["melt and quench of 2 cells with the learned potential PET-MAD, 64 runs (152 atoms): 2,771 to 5,399 s each on 4 vCPUs (AMD EPYC, Intel Xeon).", "r²SCAN relaxation, 128 runs (152 atoms): 72 to 537 s each on 16 vCPUs (AMD EPYC, Intel Xeon).", "HSE06 single point, 4 runs (152 atoms): 340 to 747 s each on 16 vCPUs (AMD EPYC, Intel Xeon)."]}